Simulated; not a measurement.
{"formula": "AgMgF6", "space_group": "P-1", "property": "magnetic ground state among collinear orders", "method": {"name": "r²SCAN", "program": "dft", "known_error": "On insulators without a U in our tests, it told rightly whether a magnet has a net moment or is an antiferromagnet in 124 of 135, missed measured ordered moments by 0.4 μB on average, and gave an order to 9 of 22 that really have none. Its competing phases and elements may have used any of our builds. Put on one zero, their energies agreed within 0.13 meV per atom in nine of ten, but about one magnetic run in fifty ended in another state."}, "notes": ["The moments are spins alone, and a site's is that within a sphere whose radius is about 0.4 of its atom's shortest bond.", "A label such as F2 counts that element's sites, in the structure's order."], "caution": "Some of these results are doubtful; see the notes after them.", "structure": {"cell": {"a": 4.933, "b": 4.966, "c": 5.364, "alpha": 64.53, "beta": 62.91, "gamma": 61.71}, "sites": [["Ag", "1a", 0, 0, 0], ["Mg", "1h", 0.5, 0.5, 0.5], ["F", "2i", 0.0934, 0.7613, 0.7493], ["F", "2i", 0.2545, 0.5936, 0.2582], ["F", "2i", 0.3886, 0.1028, 0.7552]], "relaxed_in": "r²SCAN", "starting_structure": "a calculated one from the Alexandria database"}, "values": {"magnetic_order": "antiferromagnetic", "kind_of_order_is_decided_in_this_method": false, "net_moment_μB_per_formula_unit": 0.0, "site_moments_μB": {"Ag": [0.41, -0.41], "F2": [0.22, -0.22], "F3": [0.04, -0.04]}, "list_of_orders": [{"order": "the ground state's order (spins opposed in all of the Ag–Ag pairs at 4.93 Å, all at 4.97 Å, all at 5.36 Å and none at 5.39 Å)", "energy_meV_per_magnetic_atom": -0.5}, {"order": "spins opposed in none of the Ag–Ag pairs at 4.93 Å, none at 4.97 Å, all at 5.36 Å and all at 5.39 Å", "energy_meV_per_magnetic_atom": -0.3}, {"order": "spins opposed in none of the Ag–Ag pairs at 4.93 Å, all at 4.97 Å, all at 5.36 Å and all at 5.39 Å", "energy_meV_per_magnetic_atom": -0.3}, {"order": "spins opposed in all of the Ag–Ag pairs at 4.93 Å, none at 4.97 Å, all at 5.36 Å and none at 5.39 Å", "energy_meV_per_magnetic_atom": -0.1}, {"order": "parallel spins", "energy_meV_per_magnetic_atom": 0}]}, "ground_state": {"method": "r²SCAN", "program": "dft", "energy_above_hull_meV_per_atom": 32}, "notes_on_the_results": {"notes": ["By their coarse meshes of k-points, the list's energies can be several meV off.", "The lowest orders that were compared lie within 1 meV per magnetic atom of each other, so in this method the crystal would order only below about 10 K, if at all, unless other pairs of spins couple more strongly.", "The magnetic order is undecided, since the lowest states are too close to rank with confidence. One of them has a net moment of 1.0 μB per formula unit, and the values are for another. Spins are opposed in all of the Ag–Ag pairs at 4.93 Å and in all at 4.97 Å. The spins form alternating (111) layers, 4.0 Å apart.", "This is the lowest state found from nine collinear starts. The list's distances and energies, per Ag, are from rougher runs with fewer k-points, on the structure relaxed from parallel spins. With the full k-points, and relaxed only where that promised a gain, this state lies 0.5 meV per Ag below parallel spins. Relaxing this order promised next to no gain, so its structure is the one to which the parallel start relaxed. The gap depends on the order: in r²SCAN and on the same k-points, another state, with a net moment of 1.0 μB per formula unit, has a gap that is 0.05 eV narrower. In the rougher runs, an opposed order at −0.1 meV per Ag has a gap in r²SCAN that is 0.11 eV wider than parallel spins'. The list leaves out further states, from −0.1 up.", "Without a U, the gap in r²SCAN of a compound with moments on an open d shell can be several times too narrow."]}}